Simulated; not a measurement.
{"formula": "Cs4MoF7", "space_group": "C2/m", "property": "relaxed structure and formation energy", "method": {"name": "r²SCAN+U (U = 2.7 eV on Mo)", "program": "dft", "known_error": "On oxides and halides with a U in our tests, it missed measured formation enthalpies by 0.03 eV per atom and volumes by 1% on average. Its competing phases and elements may have used any of our builds. Put on one zero, their energies agreed within 0.13 meV per atom in nine of ten, but about one magnetic run in fifty ended in another state."}, "notes": ["A learned potential took the relaxation's first steps, and DFT finished it. No distortion of lower symmetry was looked for, except any that an order of spins or orbitals brings, so the crystal may be unstable against one.", "The hull is built from a list of measured and predicted phases of these elements, in the same method. Most of those were relaxed by a learned potential and then loosely by DFT, which in a few left the potential's cell as it was.", "The energies of the metals with a U, and of O₂, F₂ and Cl₂, each have a shift that is fitted to measured formation enthalpies.", "In our tests on fluorides of Cr and Co, the method favoured the metal's higher valence by about 0.2 eV per metal atom, which bears on the energy above the hull.", "A label such as Cs1 counts that element's sites, in the structure's order.", "The formation energy is relative to bcc Cs, Mo's fitted energy and F₂'s fitted energy.", "Our list of phases has no other structure of this formula, so none was compared.", "Its gap is called direct or indirect in the zone of the magnetic cell, which is twice as large as the crystal's primitive cell and folds its bands.", "The gap in r²SCAN+U may be too narrow, but a U on Mo or W can also open a gap in a crystal that is really a metal.", "r²SCAN+U can choose the wrong magnetic order, or give one to a crystal that really has none."], "values": {"formation_energy_eV_per_atom": -2.911, "energy_above_hull_meV_per_atom": 41, "band_gap_eV": 3.98, "gap_is_direct": true, "least_direct_gap_eV": 3.98, "density_g_per_cm3": 4.12, "volume_Å3_per_atom": 25.53, "magnetic_order": "antiferromagnetic", "kind_of_order_is_decided_in_this_method": true, "net_moment_μB_per_formula_unit": 0.0, "dimensions_of_bonding": 3, "is_polar": false, "nearest_neighbours_Å": {"Mo–F": 2.05, "Cs–F": 2.79}, "neighbours": {"Cs1": "8 F at 2.82 to 3.38 Å", "Cs2": "7 F at 2.79 to 3.29 Å", "Mo": "6 F (2 at 2.05, 2 at 2.06 and 2 at 2.12 Å) [MoF₆ octahedron]", "F1": "2 Mo at 2.12 Å (180° apart) and 4 Cs (2 at 3.29 and 2 at 3.38 Å)", "F2": "1 Mo at 2.06 Å and 5 Cs (1 at 3.23, 2 at 3.25 and 2 at 3.28 Å)", "F3": "1 Mo at 2.05 Å and 4 Cs (2 at 3.05 and 2 at 3.15 Å)", "F4": "4 Cs (1 at 2.79, 1 at 2.81 and 2 at 2.82 Å)"}, "shortest_distances_of_other_pairs_Å": {"Cs–Mo": 3.91}, "lowest_mixture_of_other_formulas": [{"formula": "Cs3MoF6", "space_group": "Fm-3m", "share_of_atoms": 0.833, "formation_energy_eV_per_atom": -2.969, "structure_is_by_analogy": true}, {"formula": "CsF", "space_group": "Fm-3m", "share_of_atoms": 0.167, "formation_energy_eV_per_atom": -2.867, "structure_is_from": "the Materials Project"}], "energy_above_that_mixture_meV_per_atom": 41}, "structure": {"cell": {"a": 15.963, "b": 4.234, "c": 10.618, "beta": 121.39}, "sites": [["Cs", "4i", 0.2523, 0, 0.8193], ["Cs", "4i", 0.4638, 0, 0.6652], ["Mo", "2a", 0, 0, 0], ["F", "2b", 0, 0.5, 0], ["F", "4i", 0.0968, 0, 0.9268], ["F", "4i", 0.1143, 0, 0.2148], ["F", "4i", 0.3695, 0, 0.3563]], "relaxed_in": "r²SCAN+U (U = 2.7 eV on Mo)", "before_relaxation": {"source": "a calculated one from the Alexandria database", "space_group": "C2/m", "cell": {"a": 16.286, "b": 4.314, "c": 10.779, "beta": 121.41}, "sites": [["Cs", "4i", 0.2503, 0, 0.8112], ["Cs", "4i", 0.4656, 0, 0.665], ["Mo", "2a", 0, 0, 0], ["F", "2b", 0, 0.5, 0], ["F", "4i", 0.1, 0, 0.9328], ["F", "4i", 0.1116, 0, 0.218], ["F", "4i", 0.3703, 0, 0.3584]]}}, "notes_on_the_results": {"notes": ["Through its 6 F, Mo shares corners with 2 Mo (Mo–F–Mo 180°). That count leaves out Cs.", "The relaxed crystal is itself among the listed phases, one from Alexandria.", "Occupations of the d shells' natural orbitals, out of 1 for each spin, with U = 2.7 eV on Mo: Mo, majority 0.99 × 3, 0.25, 0.21 and minority 0.22, 0.18, 0.11, 0.10, 0.09."]}, "run_times": {"relaxation_and_ground_state": ["The learned potential PET-MAD, first guess at the structure, which DFT may not use (12 atoms): 12 s on 4 vCPUs (Intel Xeon).", "r²SCAN+U single point, 6 runs: from 10 s (12 atoms, 24 k-points, spin-polarised, light settings) to 16 s (24 atoms, 12 k-points, spin-polarised, light settings) on 4 vCPUs (AMD EPYC), summing to 75 s.", "r²SCAN+U single point, 4 runs (spin-polarised): from 8 s (24 atoms, 12 k-points, light settings) to 27 s (24 atoms, 72 k-points) on 16 vCPUs (AMD EPYC), summing to 61 s.", "r²SCAN+U relaxation (12 atoms, 36 k-points, spin-polarised, 5 steps): 12 s on 16 vCPUs (AMD EPYC).", "r²SCAN+U single point with band energies, 2 runs (24 atoms, 72 k-points, spin-polarised): 48 s (bands at 46 k-points) and 63 s (bands at 98 k-points) on 16 vCPUs (AMD EPYC).", "Together these used 55 vCPU-minutes."]}}